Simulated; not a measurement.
{"formula": "Cs2YF5", "space_group": "P4/mmm", "property": "spin–orbit splittings at the band edges", "method": {"name": "r²SCAN with spin–orbit coupling", "program": "dft", "known_error": "In our tests on 11 semiconductors with no atom heavier than tellurium, r²SCAN's split-off energies were typically 5% under the measured ones (in Carrier and Wei, arXiv:cond-mat/0403409), while its gaps are usually too narrow, and its spin splittings have had only one test against measurement (Sakano et al., arXiv:1205.3005)."}, "notes": ["The bands, and so the gap, were made self-consistent with spin–orbit coupling, with no atom moved.", "The crystal has an inversion, which with time reversal keeps every level twofold, so no band's spins are split.", "The remaining notes are on the crystal's structure and ground state.", "The gap of a halide in r²SCAN is typically 25 to 35% too narrow, by our tests."], "structure": {"cell": {"a": 6.805, "c": 4.363}, "sites": [["Cs", "2e", 0, 0.5, 0.5], ["Y", "1a", 0, 0, 0], ["F", "1b", 0, 0, 0.5], ["F", "4j", 0.2228, 0.2228, 0]], "relaxed_in": "r²SCAN", "starting_structure": "a calculated one, made by putting other elements into a structure from the Materials Project or the Crystallography Open Database and relaxing it with the learned potential PET-OMat"}, "values": {"r²SCAN_gap_without_the_coupling_eV": 7.11, "r²SCAN_gap_with_the_coupling_eV": 7.1, "valence_top_at": "Z", "conduction_bottom_at": "Γ", "valence_spin_splitting_meV": 0, "valence_spin_splitting_coefficient_α_eV_Å": 0, "conduction_spin_splitting_meV": 0, "conduction_spin_splitting_coefficient_α_eV_Å": 0}, "ground_state": {"method": "r²SCAN", "program": "dft", "energy_above_hull_meV_per_atom": 58, "magnetic_order": "none"}, "notes_on_the_results": {"notes": ["Without the coupling, the valence edge at Z has three levels within 90 meV. With it, the second pair of levels there lies 60 meV lower than the first, and the third 124 meV lower. The closest fit to one threefold level has a split-off energy of 72 meV. That doesn't count as a value, since without the coupling another level lies only 166 meV beyond them, and may be among those pairs.", "Without the coupling, the conduction edge isn't a threefold level that lies clear of the other bands, so it gets no split-off energy."]}, "run_times": {"this_property": ["r²SCAN+SOC single point with band energies (8 atoms, 48 k-points, with a search for the band edges over many further k-points): 10 s on 16 vCPUs (Intel Xeon)."]}}